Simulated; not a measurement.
{"series": "A molecule breaks one of a surface atom's bonds (the etchant: H₂; the proton's relay: none; the surface: Si(100)-(2×1), with one H on each dimer atom; the site: 1; the atom's end groups: H; the atom's bonds to the solid: 3; the kind of bond: one to the solid)", "what_changes": "the bond", "about": "These values are gathered from the members' own records, and the series may have further members that aren't given here. A pair of members is compared in the methods that have both. The methods disagree on it if two put it in opposite orders, each by more than any stated margin, and it's otherwise too close to tell if one is within that margin. Signs are counted likewise. A percentage is null where the mean size is within the margin. Agreement between methods doesn't show that they're right.", "quantities": [{"quantity": "the barrier from the lowest earlier minimum on the surface to the saddle, in eV", "methods_and_checks": ["Plane-wave PAW DFT on slabs in the DFT code, with no zero-point terms. A learned potential proposed the structures, r²SCAN+rVV10 converged them, and any other method is a single point on those. Where 17 saddles from the same search were set against experiments, mostly for small molecules on silicon and metals, r²SCAN+rVV10's energy from the gas was off by 0.38 eV on average (70% of their mean size), and too low in 16. Against seven measured activation energies of eliminations from silanes, halodisilanes and germanes in the gas, r²SCAN+rVV10 with zero-point terms was off by 0.18 eV on average (8%), and missed our mark on the changes between like reactions (0.28 eV off, or about 100% of their mean size). On those molecules ωB97M-V (7%) and CCSD(T) (5%) met our marks. The highest step of one atom's removal didn't predict the measured activation energies of eight whole etches of Si and SiO₂, and missed our mark. Three of those, all by halogens or their atoms, had a stage for which no path to a stable product was found, and the other five were off by 0.8 eV on average (about 80%). RPBE has no dispersion term, so can put a state that dispersion binds, as it does a large adsorbed molecule, far too high. The methods' agreement is therefore also counted without it. A value “on a cluster” is a hybrid's on the slab, corrected to the named method on a cluster that is cut from it, and so isn't independent of that hybrid's."], "members": [{"member": "to *Si (a back bond)", "note": "Its own record lists a doubt.", "r²SCAN+rVV10": 2.55, "CCSD(T) on a cluster": 2.95, "HSE06-D3(BJ)": 2.63, "rev-vdW-DF2": 2.5, "RPBE": 2.58, "ωB97M-V": 2.88}, {"member": "to *SiH (a dimer bond)", "note": "Its own record lists a doubt.", "r²SCAN+rVV10": 2.53, "CCSD(T) on a cluster": 2.79, "HSE06-D3(BJ)": 2.48, "rev-vdW-DF2": 2.46, "RPBE": 2.59, "ωB97M-V": 2.7}], "agreement": {"margin": 0.03, "all methods but CCSD(T) on a cluster and RPBE": {"on_each_member's_sign": {"agree": 2, "disagree": 0}, "on_each_pair's_order": {"agree": 0, "disagree": 0, "too_close_to_tell": 1}}, "all methods": {"on_each_member's_sign": {"agree": 2, "disagree": 0}, "on_each_pair's_order": {"agree": 0, "disagree": 0, "too_close_to_tell": 1}}, "HSE06-D3(BJ) against r²SCAN+rVV10": {"on_each_member's_sign": {"agree": 2, "disagree": 0}, "on_each_pair's_order": {"agree": 0, "disagree": 0, "too_close_to_tell": 1}, "mean_difference": 0.015, "mean_absolute_difference_as_percent_of_the_mean_size": 2.6, "mean_absolute_difference_in_changes_between_members_as_percent_of_their_mean_size": null}, "rev-vdW-DF2 against r²SCAN+rVV10": {"on_each_member's_sign": {"agree": 2, "disagree": 0}, "on_each_pair's_order": {"agree": 0, "disagree": 0, "too_close_to_tell": 1}, "mean_difference": -0.06, "mean_absolute_difference_as_percent_of_the_mean_size": 2.4, "mean_absolute_difference_in_changes_between_members_as_percent_of_their_mean_size": null}, "ωB97M-V against r²SCAN+rVV10": {"on_each_member's_sign": {"agree": 2, "disagree": 0}, "on_each_pair's_order": {"agree": 0, "disagree": 0, "too_close_to_tell": 1}, "mean_difference": 0.25, "mean_absolute_difference_as_percent_of_the_mean_size": 9.8, "mean_absolute_difference_in_changes_between_members_as_percent_of_their_mean_size": null}, "CCSD(T) on a cluster against r²SCAN+rVV10": {"on_each_member's_sign": {"agree": 2, "disagree": 0}, "on_each_pair's_order": {"agree": 0, "disagree": 0, "too_close_to_tell": 1}, "mean_difference": 0.33, "mean_absolute_difference_as_percent_of_the_mean_size": 13.0, "mean_absolute_difference_in_changes_between_members_as_percent_of_their_mean_size": null}, "RPBE against r²SCAN+rVV10": {"on_each_member's_sign": {"agree": 2, "disagree": 0}, "on_each_pair's_order": {"agree": 0, "disagree": 0, "too_close_to_tell": 1}, "mean_difference": 0.045, "mean_absolute_difference_as_percent_of_the_mean_size": 1.8, "mean_absolute_difference_in_changes_between_members_as_percent_of_their_mean_size": null}}}, {"quantity": "the largest rise on the whole way from the reactants to the products, any desorption included, in eV", "methods_and_checks": ["Plane-wave PAW DFT on slabs in the DFT code, with no zero-point terms. A learned potential proposed the structures, r²SCAN+rVV10 converged them, and any other method is a single point on those. Where 17 saddles from the same search were set against experiments, mostly for small molecules on silicon and metals, r²SCAN+rVV10's energy from the gas was off by 0.38 eV on average (70% of their mean size), and too low in 16. Against seven measured activation energies of eliminations from silanes, halodisilanes and germanes in the gas, r²SCAN+rVV10 with zero-point terms was off by 0.18 eV on average (8%), and missed our mark on the changes between like reactions (0.28 eV off, or about 100% of their mean size). On those molecules ωB97M-V (7%) and CCSD(T) (5%) met our marks. The highest step of one atom's removal didn't predict the measured activation energies of eight whole etches of Si and SiO₂, and missed our mark. Three of those, all by halogens or their atoms, had a stage for which no path to a stable product was found, and the other five were off by 0.8 eV on average (about 80%). RPBE has no dispersion term, so can put a state that dispersion binds, as it does a large adsorbed molecule, far too high. The methods' agreement is therefore also counted without it. A value “on a cluster” is a hybrid's on the slab, corrected to the named method on a cluster that is cut from it, and so isn't independent of that hybrid's."], "members": [{"member": "to *Si (a back bond)", "note": "Its own record lists a doubt.", "r²SCAN+rVV10": 2.55, "CCSD(T) on a cluster": 2.95, "HSE06-D3(BJ)": 2.63, "rev-vdW-DF2": 2.5, "RPBE": 2.66, "ωB97M-V": 2.88}, {"member": "to *SiH (a dimer bond)", "note": "Its own record lists a doubt.", "r²SCAN+rVV10": 2.53, "CCSD(T) on a cluster": 2.79, "HSE06-D3(BJ)": 2.48, "rev-vdW-DF2": 2.46, "RPBE": 2.63, "ωB97M-V": 2.7}], "agreement": {"margin": 0.03, "all methods but CCSD(T) on a cluster and RPBE": {"on_each_member's_sign": {"agree": 2, "disagree": 0}, "on_each_pair's_order": {"agree": 0, "disagree": 0, "too_close_to_tell": 1}}, "all methods": {"on_each_member's_sign": {"agree": 2, "disagree": 0}, "on_each_pair's_order": {"agree": 0, "disagree": 0, "too_close_to_tell": 1}}, "HSE06-D3(BJ) against r²SCAN+rVV10": {"on_each_member's_sign": {"agree": 2, "disagree": 0}, "on_each_pair's_order": {"agree": 0, "disagree": 0, "too_close_to_tell": 1}, "mean_difference": 0.015, "mean_absolute_difference_as_percent_of_the_mean_size": 2.6, "mean_absolute_difference_in_changes_between_members_as_percent_of_their_mean_size": null}, "rev-vdW-DF2 against r²SCAN+rVV10": {"on_each_member's_sign": {"agree": 2, "disagree": 0}, "on_each_pair's_order": {"agree": 0, "disagree": 0, "too_close_to_tell": 1}, "mean_difference": -0.06, "mean_absolute_difference_as_percent_of_the_mean_size": 2.4, "mean_absolute_difference_in_changes_between_members_as_percent_of_their_mean_size": null}, "ωB97M-V against r²SCAN+rVV10": {"on_each_member's_sign": {"agree": 2, "disagree": 0}, "on_each_pair's_order": {"agree": 0, "disagree": 0, "too_close_to_tell": 1}, "mean_difference": 0.25, "mean_absolute_difference_as_percent_of_the_mean_size": 9.8, "mean_absolute_difference_in_changes_between_members_as_percent_of_their_mean_size": null}, "CCSD(T) on a cluster against r²SCAN+rVV10": {"on_each_member's_sign": {"agree": 2, "disagree": 0}, "on_each_pair's_order": {"agree": 0, "disagree": 0, "too_close_to_tell": 1}, "mean_difference": 0.33, "mean_absolute_difference_as_percent_of_the_mean_size": 13.0, "mean_absolute_difference_in_changes_between_members_as_percent_of_their_mean_size": null}, "RPBE against r²SCAN+rVV10": {"on_each_member's_sign": {"agree": 2, "disagree": 0}, "on_each_pair's_order": {"agree": 0, "disagree": 0, "too_close_to_tell": 1}, "mean_difference": 0.105, "mean_absolute_difference_as_percent_of_the_mean_size": 4.1, "mean_absolute_difference_in_changes_between_members_as_percent_of_their_mean_size": null}}}, {"quantity": "the saddle's energy from the gas, in eV", "methods_and_checks": ["Plane-wave PAW DFT on slabs in the DFT code, with no zero-point terms. A learned potential proposed the structures, r²SCAN+rVV10 converged them, and any other method is a single point on those. Where 17 saddles from the same search were set against experiments, mostly for small molecules on silicon and metals, r²SCAN+rVV10's energy from the gas was off by 0.38 eV on average (70% of their mean size), and too low in 16. Against seven measured activation energies of eliminations from silanes, halodisilanes and germanes in the gas, r²SCAN+rVV10 with zero-point terms was off by 0.18 eV on average (8%), and missed our mark on the changes between like reactions (0.28 eV off, or about 100% of their mean size). On those molecules ωB97M-V (7%) and CCSD(T) (5%) met our marks. The highest step of one atom's removal didn't predict the measured activation energies of eight whole etches of Si and SiO₂, and missed our mark. Three of those, all by halogens or their atoms, had a stage for which no path to a stable product was found, and the other five were off by 0.8 eV on average (about 80%). RPBE has no dispersion term, so can put a state that dispersion binds, as it does a large adsorbed molecule, far too high. The methods' agreement is therefore also counted without it. A value “on a cluster” is a hybrid's on the slab, corrected to the named method on a cluster that is cut from it, and so isn't independent of that hybrid's."], "members": [{"member": "to *Si (a back bond)", "note": "Its own record lists a doubt.", "r²SCAN+rVV10": 2.51, "CCSD(T) on a cluster": 2.88, "HSE06-D3(BJ)": 2.55, "rev-vdW-DF2": 2.45, "RPBE": 2.66, "ωB97M-V": 2.8}, {"member": "to *SiH (a dimer bond)", "note": "Its own record lists a doubt.", "r²SCAN+rVV10": 2.5, "CCSD(T) on a cluster": 2.73, "HSE06-D3(BJ)": 2.42, "rev-vdW-DF2": 2.41, "RPBE": 2.63, "ωB97M-V": 2.64}], "agreement": {"margin": 0.03, "all methods but CCSD(T) on a cluster and RPBE": {"on_each_member's_sign": {"agree": 2, "disagree": 0}, "on_each_pair's_order": {"agree": 0, "disagree": 0, "too_close_to_tell": 1}}, "all methods": {"on_each_member's_sign": {"agree": 2, "disagree": 0}, "on_each_pair's_order": {"agree": 0, "disagree": 0, "too_close_to_tell": 1}}, "HSE06-D3(BJ) against r²SCAN+rVV10": {"on_each_member's_sign": {"agree": 2, "disagree": 0}, "on_each_pair's_order": {"agree": 0, "disagree": 0, "too_close_to_tell": 1}, "mean_difference": -0.02, "mean_absolute_difference_as_percent_of_the_mean_size": 2.4, "mean_absolute_difference_in_changes_between_members_as_percent_of_their_mean_size": null}, "rev-vdW-DF2 against r²SCAN+rVV10": {"on_each_member's_sign": {"agree": 2, "disagree": 0}, "on_each_pair's_order": {"agree": 0, "disagree": 0, "too_close_to_tell": 1}, "mean_difference": -0.075, "mean_absolute_difference_as_percent_of_the_mean_size": 3.0, "mean_absolute_difference_in_changes_between_members_as_percent_of_their_mean_size": null}, "ωB97M-V against r²SCAN+rVV10": {"on_each_member's_sign": {"agree": 2, "disagree": 0}, "on_each_pair's_order": {"agree": 0, "disagree": 0, "too_close_to_tell": 1}, "mean_difference": 0.215, "mean_absolute_difference_as_percent_of_the_mean_size": 8.6, "mean_absolute_difference_in_changes_between_members_as_percent_of_their_mean_size": null}, "CCSD(T) on a cluster against r²SCAN+rVV10": {"on_each_member's_sign": {"agree": 2, "disagree": 0}, "on_each_pair's_order": {"agree": 0, "disagree": 0, "too_close_to_tell": 1}, "mean_difference": 0.3, "mean_absolute_difference_as_percent_of_the_mean_size": 12.0, "mean_absolute_difference_in_changes_between_members_as_percent_of_their_mean_size": null}, "RPBE against r²SCAN+rVV10": {"on_each_member's_sign": {"agree": 2, "disagree": 0}, "on_each_pair's_order": {"agree": 0, "disagree": 0, "too_close_to_tell": 1}, "mean_difference": 0.14, "mean_absolute_difference_as_percent_of_the_mean_size": 5.6, "mean_absolute_difference_in_changes_between_members_as_percent_of_their_mean_size": null}}}, {"quantity": "the adsorption energy, in eV", "methods_and_checks": ["Plane-wave PAW DFT on slabs in the DFT code, with no zero-point terms. A learned potential proposed the structures, r²SCAN+rVV10 converged them, and any other method is a single point on those. Where 17 saddles from the same search were set against experiments, mostly for small molecules on silicon and metals, r²SCAN+rVV10's energy from the gas was off by 0.38 eV on average (70% of their mean size), and too low in 16. Against seven measured activation energies of eliminations from silanes, halodisilanes and germanes in the gas, r²SCAN+rVV10 with zero-point terms was off by 0.18 eV on average (8%), and missed our mark on the changes between like reactions (0.28 eV off, or about 100% of their mean size). On those molecules ωB97M-V (7%) and CCSD(T) (5%) met our marks. The highest step of one atom's removal didn't predict the measured activation energies of eight whole etches of Si and SiO₂, and missed our mark. Three of those, all by halogens or their atoms, had a stage for which no path to a stable product was found, and the other five were off by 0.8 eV on average (about 80%). RPBE has no dispersion term, so can put a state that dispersion binds, as it does a large adsorbed molecule, far too high. The methods' agreement is therefore also counted without it. A value “on a cluster” is a hybrid's on the slab, corrected to the named method on a cluster that is cut from it, and so isn't independent of that hybrid's."], "members": [{"member": "to *Si (a back bond)", "note": "Its own record lists a doubt.", "r²SCAN+rVV10": -0.04, "CCSD(T) on a cluster": -0.07, "HSE06-D3(BJ)": -0.08, "rev-vdW-DF2": -0.05, "RPBE": 0.07, "ωB97M-V": -0.08}, {"member": "to *SiH (a dimer bond)", "note": "Its own record lists a doubt.", "r²SCAN+rVV10": -0.03, "CCSD(T) on a cluster": -0.05, "HSE06-D3(BJ)": -0.06, "rev-vdW-DF2": -0.04, "RPBE": 0.04, "ωB97M-V": -0.06}], "agreement": {"margin": 0.03, "all methods but CCSD(T) on a cluster and RPBE": {"on_each_member's_sign": {"agree": 1, "disagree": 0, "too_close_to_tell": 1}, "on_each_pair's_order": {"agree": 0, "disagree": 0, "too_close_to_tell": 1}}, "all methods": {"on_each_member's_sign": {"agree": 0, "disagree": 2}, "on_each_pair's_order": {"agree": 0, "disagree": 0, "too_close_to_tell": 1}}, "HSE06-D3(BJ) against r²SCAN+rVV10": {"on_each_member's_sign": {"agree": 1, "disagree": 0, "too_close_to_tell": 1}, "on_each_pair's_order": {"agree": 0, "disagree": 0, "too_close_to_tell": 1}, "mean_difference": -0.035, "mean_absolute_difference_as_percent_of_the_mean_size": 100.0, "mean_absolute_difference_in_changes_between_members_as_percent_of_their_mean_size": null}, "rev-vdW-DF2 against r²SCAN+rVV10": {"on_each_member's_sign": {"agree": 1, "disagree": 0, "too_close_to_tell": 1}, "on_each_pair's_order": {"agree": 0, "disagree": 0, "too_close_to_tell": 1}, "mean_difference": -0.01, "mean_absolute_difference_as_percent_of_the_mean_size": 28.6, "mean_absolute_difference_in_changes_between_members_as_percent_of_their_mean_size": null}, "ωB97M-V against r²SCAN+rVV10": {"on_each_member's_sign": {"agree": 1, "disagree": 0, "too_close_to_tell": 1}, "on_each_pair's_order": {"agree": 0, "disagree": 0, "too_close_to_tell": 1}, "mean_difference": -0.035, "mean_absolute_difference_as_percent_of_the_mean_size": 100.0, "mean_absolute_difference_in_changes_between_members_as_percent_of_their_mean_size": null}, "CCSD(T) on a cluster against r²SCAN+rVV10": {"on_each_member's_sign": {"agree": 1, "disagree": 0, "too_close_to_tell": 1}, "on_each_pair's_order": {"agree": 0, "disagree": 0, "too_close_to_tell": 1}, "mean_difference": -0.025, "mean_absolute_difference_as_percent_of_the_mean_size": 71.4, "mean_absolute_difference_in_changes_between_members_as_percent_of_their_mean_size": null}, "RPBE against r²SCAN+rVV10": {"on_each_member's_sign": {"agree": 0, "disagree": 1, "too_close_to_tell": 1}, "on_each_pair's_order": {"agree": 0, "disagree": 0, "too_close_to_tell": 1}, "mean_difference": 0.09, "mean_absolute_difference_as_percent_of_the_mean_size": 257.1, "mean_absolute_difference_in_changes_between_members_as_percent_of_their_mean_size": null}}}, {"quantity": "the reaction energy, in eV", "methods_and_checks": ["Plane-wave PAW DFT on slabs in the DFT code, with no zero-point terms. A learned potential proposed the structures, r²SCAN+rVV10 converged them, and any other method is a single point on those. Where 17 saddles from the same search were set against experiments, mostly for small molecules on silicon and metals, r²SCAN+rVV10's energy from the gas was off by 0.38 eV on average (70% of their mean size), and too low in 16. Against seven measured activation energies of eliminations from silanes, halodisilanes and germanes in the gas, r²SCAN+rVV10 with zero-point terms was off by 0.18 eV on average (8%), and missed our mark on the changes between like reactions (0.28 eV off, or about 100% of their mean size). On those molecules ωB97M-V (7%) and CCSD(T) (5%) met our marks. The highest step of one atom's removal didn't predict the measured activation energies of eight whole etches of Si and SiO₂, and missed our mark. Three of those, all by halogens or their atoms, had a stage for which no path to a stable product was found, and the other five were off by 0.8 eV on average (about 80%). RPBE has no dispersion term, so can put a state that dispersion binds, as it does a large adsorbed molecule, far too high. The methods' agreement is therefore also counted without it. A value “on a cluster” is a hybrid's on the slab, corrected to the named method on a cluster that is cut from it, and so isn't independent of that hybrid's."], "members": [{"member": "to *Si (a back bond)", "note": "Its own record lists a doubt.", "r²SCAN+rVV10": 0.57, "CCSD(T) on a cluster": 0.54, "HSE06-D3(BJ)": 0.55, "rev-vdW-DF2": 0.59, "RPBE": 0.8, "ωB97M-V": 0.45}, {"member": "to *SiH (a dimer bond)", "note": "Its own record lists a doubt.", "r²SCAN+rVV10": -0.21, "CCSD(T) on a cluster": -0.28, "HSE06-D3(BJ)": -0.23, "rev-vdW-DF2": -0.17, "RPBE": 0.09, "ωB97M-V": -0.33}], "agreement": {"margin": 0.03, "all methods but CCSD(T) on a cluster and RPBE": {"on_each_member's_sign": {"agree": 2, "disagree": 0}, "on_each_pair's_order": {"agree": 1, "disagree": 0}}, "all methods": {"on_each_member's_sign": {"agree": 1, "disagree": 1}, "on_each_pair's_order": {"agree": 1, "disagree": 0}}, "HSE06-D3(BJ) against r²SCAN+rVV10": {"on_each_member's_sign": {"agree": 2, "disagree": 0}, "on_each_pair's_order": {"agree": 1, "disagree": 0}, "mean_difference": -0.02, "mean_absolute_difference_as_percent_of_the_mean_size": 5.1, "mean_absolute_difference_in_changes_between_members_as_percent_of_their_mean_size": 0.0}, "rev-vdW-DF2 against r²SCAN+rVV10": {"on_each_member's_sign": {"agree": 2, "disagree": 0}, "on_each_pair's_order": {"agree": 1, "disagree": 0}, "mean_difference": 0.03, "mean_absolute_difference_as_percent_of_the_mean_size": 7.7, "mean_absolute_difference_in_changes_between_members_as_percent_of_their_mean_size": 2.6}, "ωB97M-V against r²SCAN+rVV10": {"on_each_member's_sign": {"agree": 2, "disagree": 0}, "on_each_pair's_order": {"agree": 1, "disagree": 0}, "mean_difference": -0.12, "mean_absolute_difference_as_percent_of_the_mean_size": 30.8, "mean_absolute_difference_in_changes_between_members_as_percent_of_their_mean_size": 0.0}, "CCSD(T) on a cluster against r²SCAN+rVV10": {"on_each_member's_sign": {"agree": 2, "disagree": 0}, "on_each_pair's_order": {"agree": 1, "disagree": 0}, "mean_difference": -0.05, "mean_absolute_difference_as_percent_of_the_mean_size": 12.8, "mean_absolute_difference_in_changes_between_members_as_percent_of_their_mean_size": 5.1}, "RPBE against r²SCAN+rVV10": {"on_each_member's_sign": {"agree": 1, "disagree": 1}, "on_each_pair's_order": {"agree": 1, "disagree": 0}, "mean_difference": 0.265, "mean_absolute_difference_as_percent_of_the_mean_size": 67.9, "mean_absolute_difference_in_changes_between_members_as_percent_of_their_mean_size": 9.0}}}]}